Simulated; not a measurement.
{"formula": "CaTiTeO6", "space_group": "P-31c", "property": "Seebeck coefficient against doping and temperature", "of": {"carriers": "electrons"}, "method": {"name": "Boltzmann equation at a constant relaxation time, on HSE06's bands with spin–orbit coupling, as our own script fitted them to its levels and r²SCAN's", "program": "The DFT code and BoltzTraP2 26.3.1", "known_error": "In our only tests with gaps over 1 eV in r²SCAN, on three oxides and TiCoSb, whose gaps reach 2.2 eV, it fell short of all 14 measured coefficients, typically by a third. Our checks add no k-points between the lines that a note describes, so a value can occasionally be off by several times what they show, above all where many bands cross near an edge, as in a supercell."}, "notes": ["Each mass is that of one parabolic band with as many electrons and the same conductivity or Seebeck coefficient.", "While one sign of carrier conducts, the coefficient depends on how the relaxation time changes with energy, and not on its length. The second set of values has scattering in proportion to the density of states, which in doped crystals missed measurements by more, nearly always falling short, and sometimes had the wrong sign.", "The highest power factor is sought among the dopings of 10¹⁷ to 10²¹ per cm³ that give the coefficient the carriers' own sign, and leave the Fermi level within 0.5 eV of the gap.", "Doping only moves the Fermi level in the static crystal's bands, which is crude at 10²¹ per cm³. Phonon drag and polarons are left out, and whether the crystal can be so doped or so heated isn't calculated.", "The remaining notes are on the crystal's structure and ground state.", "In a wide-gap oxide of Ti, V, Nb, Ta, Mo or W, the gap in r²SCAN is typically 0 to 15% below the measured edge of absorption, by our tests."], "caution": "Some of these results are doubtful; see the notes after them.", "values": {"net_doping_per_cm3": [1e+18, 1e+19, 1e+20, 1e+21], "seebeck_coefficient_microvolt_per_K": {"300 K": [-566, -370, -186, -45], "600 K": [-654, -456, -261, -81], "900 K": [-694, -496, -299, -107]}, "seebeck_coefficient_with_scattering_by_density_of_states_microvolt_per_K": {"300 K": [-505, -309, -133, -30], "600 K": [-604, -406, -216, -54], "900 K": [-652, -454, -259, -74]}, "seebeck_coefficient_by_axis_microvolt_per_K": {"a": {"300 K": [-569, -372, -188, -45], "600 K": [-656, -458, -263, -82], "900 K": [-696, -497, -300, -108]}, "c": {"300 K": [null, null, null, null], "600 K": [null, null, null, null], "900 K": [null, null, null, null]}}, "conductivity_over_relaxation_time_1e18_per_ohm_m_s": {"300 K": [0.023, 0.23, 2.2, 19], "600 K": [0.021, 0.21, 2.0, 17], "900 K": [0.018, 0.18, 1.8, 15]}, "conductivity_over_relaxation_time_by_axis_1e18_per_ohm_m_s": {"a": {"300 K": [0.033, 0.33, 3.2, 28], "600 K": [0.03, 0.3, 3.0, 25], "900 K": [0.026, 0.26, 2.6, 21]}, "c": {"300 K": [null, null, null, null], "600 K": [null, null, null, null], "900 K": [null, null, null, null]}}, "fermi_level_above_the_conduction_band_bottom_eV": {"300 K": [-0.1, -0.04, 0.03, 0.18], "600 K": [-0.27, -0.15, -0.02, 0.17], "900 K": [-0.45, -0.27, -0.09, 0.15]}, "conductivity_mass_in_electron_masses": {"300 K": [1.2, 1.2, 1.3, 1.5], "600 K": [1.4, 1.4, 1.4, 1.6], "900 K": [1.6, 1.6, 1.6, 1.9]}, "seebeck_mass_in_electron_masses": {"300 K": [1.8, 1.8, 1.8, 1.5], "600 K": [1.7, 1.7, 1.7, 1.4], "900 K": [1.6, 1.6, 1.6, 1.3]}, "highest_power_factor_over_relaxation_time_1e10_W_per_m_K2_s": {"300 K": 8.5, "600 K": 18, "900 K": 22}, "doping_at_that_power_factor_per_cm3": {"300 K": 2e+20, "600 K": 3e+20, "900 K": 4e+20}, "seebeck_coefficient_at_that_power_factor_microvolt_per_K": {"300 K": -132, "600 K": -168, "900 K": -182}, "gap_of_these_bands_eV": 4.42}, "structure": {"cell": {"a": 5.161, "c": 10.01}, "sites": [["Ca", "2b", 0, 0, 0], ["Ti", "2c", "1/3", "2/3", 0.25], ["Te", "2d", "2/3", "1/3", 0.25], ["O", "12i", 0.0062, 0.3759, 0.6434]], "relaxed_in": "r²SCAN", "starting_structure": "a calculated one from the Alexandria database"}, "ground_state": {"method": "r²SCAN", "program": "dft", "energy_above_hull_meV_per_atom": 0, "magnetic_order": "none"}, "notes_on_the_results": {"notes": ["The bands are r²SCAN's, corrected by a fit to HSE06's own levels at 38 k-points. Near the edges the fit misses a point that is left out of it by about 4 meV, on average.", "The bands have a gap of 4.42 eV, against a gap of 3.18 eV in r²SCAN with spin–orbit coupling.", "Within 0.3 eV of their bottom, the conduction bands have minima at Γ (one valley) and at A (one valley, 0.05 eV higher). Valleys with a barrier of under 15 meV between them count as one. Where two bands cross, the interpolation can make the crossing look like a valley.", "The sums count the calculated bands' states within 1.2 eV of the band edges, with BoltzTraP2's limit on the Fermi function's argument (fd._FD_XMAX) set to 60. For the second set, our script finds the mean squared velocity at each energy in bins of 0.005 meV, on up to eight randomly shifted k-meshes.", "BoltzTraP2 interpolated the bands from 205 k-points that symmetry leaves distinct, and misses further points near the edges by about 2 meV. The crystal's lattice planes lie up to 10.0 Å apart, so each k-point near a band edge was put on a line of 16 across the zone, at right angles to those planes. As a check, the sums were repeated with lines of half as many, and with a Fourier series that is smoother from one line to the next, each time with other random shifts. That changes the given tables of Seebeck coefficients and conductivities by 5% or less, with a coefficient's size taken as at least 86 μV/K and at most 500. Any that it changes by over 5%, or doesn't give, is null, as is an axis's coefficient wherever its conductivity is. So is any mass or power factor that rests on one, or itself changes by over 10%, or whose best doping isn't settled.", "The values without an axis are for grains of all orientations side by side. It can conduct under 5% as well along c as it does at best, so the coefficient there is of little use."]}, "run_times": {"this_property": ["r²SCAN+SOC single point with band energies, 3 runs (18 atoms, 48 k-points): from 8 s (bands at 8 k-points) to 40 s (bands at 67 k-points) on 16 vCPUs, summing to 60 s.", "Gaussian-process model of a hybrid's correction to the bands, 3 runs: 1 to 2 s each on 4 vCPUs (Intel Xeon), summing to 4 s.", "HSE06+SOC single point with band energies, 4 runs (18 atoms, 32 k-points, light settings): from 66 s (bands at 6 k-points) to 2.6 min (bands at 9 k-points) on 32 vCPUs, summing to 7.1 min.", "r²SCAN+SOC single point with band energies, 2 runs (18 atoms, 48 k-points, bands at 78 k-points): 87 to 91 s each on 16 vCPUs (Intel Xeon).", "BoltzTraP2, band interpolation and Boltzmann transport, 3 runs (18 atoms, 22 bands): from 27 s (105 irreducible k-points) to 33 s (205 irreducible k-points) on 4 vCPUs (AMD EPYC), summing to 89 s.", "BoltzTraP2, band interpolation and search for valleys (18 atoms, 22 bands, 55 irreducible k-points): 2 s on 4 vCPUs (AMD EPYC).", "Together these used 5.0 vCPU-hours."]}}